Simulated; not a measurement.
{"material": "GaN with Sc on 50% of the cation sites, with the dopants filling whole columns along c, stress-free", "series": ["GaN with 24 Sc on cation sites, in a cell of 48 formula units, stress-free: the dopants' arrangement changes", "GaN with n Sc on cation sites, in a cell of 48 formula units, with the dopants filling whole columns along c, stress-free: the number n changes"], "method": "Plane-wave PAW DFT in our DFT code, with static nuclei, in a neutral periodic cell of 48 formula units, Ga24Sc24N48. Structures were searched with the learned potential PET-MAD, which also proposed the steps, and relaxed on r²SCAN+rVV10's forces at the k-point (¼, ¼, ¼). Values in r²SCAN, PBEsol and LDA are each relaxed again in that functional, on its own lattice, and HSE06's are single points on the r²SCAN+rVV10 structures. Energies, gaps and charges are taken on four k-points that include Γ, after a search for lower electronic states, which also tries spin in the main method, and in the others if the gap is narrow. A gap is between the last filled and the first empty level there, a defect's included. The smooth cutoff is centred at 570 eV, or 510 eV in HSE06. The cell's size and c/a are free, and it keeps its hexagonal or cubic shape. Coordinations are Hoppe's effective ones, with their weighted bond lengths. The layered structure is the wurtzite's own cell, relaxed with each column's mean buckling held at zero, so it needn't be a minimum. Rock salt and zinc blende have a quasi-random arrangement of their own. Two cells' levels are lined up by the mean electrostatic potential at their N atoms. There is no vibrational, surface or interface energy.", "known_errors": ["The checks against measurements give mean differences, for r²SCAN+rVV10 unless another method is named. Our marks were set beforehand. A value's is in brackets, and changes between compositions or stresses have to be within 50% of their size, with 80% going the right way.", "The lattice constant a, against AlScN and GaScN films: 0.8% off on 13 values (mark 1%); the changes are 31% off; 9 of 9 go the right way. This met our marks.", "The ratio c/a, against AlScN, AlBN, GaScN and ZnMgO films: 0.9% off on 20 values (mark 1.5%); the changes are 33% off; 12 of 12 go the right way. This met our marks.", "The HSE06 gap, against AlScN, AlBN, AlYN and ZnMgO films: 12% off on 13 values (mark 10%); the changes are 39% off; 7 of 8 go the right way. This missed our marks.", "The dopant's share past which rock salt is lower than wurtzite, against where it first appears in films: 33% off on 4 values (mark 25%). This missed our marks. It's 49% against 35 to 40% in AlScN, 37% against 58% in ZnMgO, and 19% against 30% in AlCrN.", "Other dopants weren't checked, nor the effects of vacancies or strain.", "VASP's r²SCAN+rVV10 differs by 1% on 7 energies (of 339 meV per formula unit on average).", "In undoped crystals, on 33 energies (of 350 meV per formula unit on average), the differences from the RPA are 3% for r²SCAN+rVV10, 5% for r²SCAN, 9% for PBEsol, 6% for LDA and 4% for HSE06.", "A doped cell's stress-free phases are searched twice, the second time harder. So a lower form may remain.", "Another quasi-random arrangement of the dopants changed 36 energies between phases by 5% on average, and 27 meV per formula unit at most."], "energy_over_the_wurtzite_phase_meV_per_formula_unit": {"layered hexagonal (held flat)": {"r²SCAN+rVV10": 84.6, "r²SCAN": 97.2, "PBEsol": 69.1, "LDA": 62.3, "HSE06": 93.9, "methods_agree_on_the_sign": "yes"}, "rock salt": {"r²SCAN+rVV10": 142.0, "r²SCAN": 198.2, "PBEsol": 124.7, "LDA": 103.8, "HSE06": 200.5, "methods_agree_on_the_sign": "yes"}, "zinc blende": {"r²SCAN+rVV10": 105.8, "r²SCAN": 103.7, "PBEsol": 97.8, "LDA": 101.3, "HSE06": 107.9, "methods_agree_on_the_sign": "yes"}}, "lowest_of_these": {"r²SCAN+rVV10": "wurtzite", "r²SCAN": "wurtzite", "PBEsol": "wurtzite", "LDA": "wurtzite", "HSE06": "wurtzite"}, "changes": {"from": "GaN with Sc on 50% of the cation sites, stress-free", "the wurtzite phase's own energy, in meV per formula unit": {"r²SCAN+rVV10": -7.0, "r²SCAN": -7.7, "PBEsol": -5.2, "LDA": -4.6, "HSE06": -7.8, "methods_agree_on_the_sign": "yes"}, "the layered hexagonal (held flat) phase's energy over the wurtzite phase's, in meV per formula unit": {"r²SCAN+rVV10": 5.9, "r²SCAN": 6.6, "PBEsol": 4.8, "LDA": 4.7, "HSE06": 6.0, "methods_agree_on_the_sign": "yes"}, "the rock salt phase's energy over the wurtzite phase's, in meV per formula unit": {"r²SCAN+rVV10": 7.0, "r²SCAN": 7.6, "PBEsol": 5.2, "LDA": 4.6, "HSE06": 7.9, "methods_agree_on_the_sign": "yes"}, "the zinc blende phase's energy over the wurtzite phase's, in meV per formula unit": {"r²SCAN+rVV10": 7.1, "r²SCAN": 7.6, "PBEsol": 5.2, "LDA": 4.6, "HSE06": 7.9, "methods_agree_on_the_sign": "yes"}, "the wurtzite phase's gap, in eV": {"r²SCAN+rVV10": 0.11, "r²SCAN": 0.09, "PBEsol": 0.11, "LDA": 0.11, "HSE06": 0.13, "methods_agree_on_the_sign": "yes"}, "the wurtzite phase's last filled and first empty levels, in eV": {"HSE06": [-0.11, 0.02]}}, "phases": {"wurtzite": {"search": "PET-MAD relaxed 51 starts, of which 51 kept this phase, and r²SCAN+rVV10 refined 2.", "r²SCAN+rVV10": {"a_A": 3.377, "c_A": 5.13, "c_over_a": 1.519, "mean_u": 0.3967, "least_and_most_buckling_of_a_column_A": [0.43, 0.63], "volume_per_cation_site_A3": 25.33, "by_element": {"Ga": {"coordination": 4.0, "bond_A": 1.961, "bader_charge_e": 1.64}, "Sc": {"coordination": 4.0, "bond_A": 2.089, "bader_charge_e": 1.89}, "N": {"coordination": 3.9, "bond_A": 2.016, "bader_charge_e": -1.76}}}, "r²SCAN": {"a_A": 3.38, "c_A": 5.157}, "PBEsol": {"a_A": 3.375, "c_A": 5.121}, "LDA": {"a_A": 3.348, "c_A": 5.058}, "gap_eV": {"r²SCAN+rVV10": 3.18, "r²SCAN": 3.2, "PBEsol": 2.74, "LDA": 2.85, "HSE06": 3.98}}, "layered hexagonal (held flat)": {"r²SCAN+rVV10": {"a_A": 3.519, "c_A": 4.508, "c_over_a": 1.281, "mean_u": 0.5, "least_and_most_buckling_of_a_column_A": [0.0, 0.0], "volume_per_cation_site_A3": 24.17, "by_element": {"Ga": {"coordination": 4.3, "bond_A": 2.023, "bader_charge_e": 1.65}, "Sc": {"coordination": 4.8, "bond_A": 2.138, "bader_charge_e": 1.9}, "N": {"coordination": 4.5, "bond_A": 2.078, "bader_charge_e": -1.78}}}, "r²SCAN": {"a_A": 3.525, "c_A": 4.521}, "PBEsol": {"a_A": 3.518, "c_A": 4.494}, "LDA": {"a_A": 3.488, "c_A": 4.451}, "gap_eV": {"r²SCAN+rVV10": 1.75, "r²SCAN": 1.77, "PBEsol": 1.36, "LDA": 1.3, "HSE06": 2.54}, "last_filled_and_first_empty_levels'_shifts_from_the_wurtzite_phase_eV": {"HSE06": [1.0, -0.45]}}, "rock salt": {"search": "PET-MAD relaxed 51 starts, of which 51 kept this phase, and r²SCAN+rVV10 refined 2.", "r²SCAN+rVV10": {"a_A": 4.363, "volume_per_cation_site_A3": 20.76, "by_element": {"Ga": {"coordination": 5.9, "bond_A": 2.153, "bader_charge_e": 1.68}, "Sc": {"coordination": 6.0, "bond_A": 2.204, "bader_charge_e": 1.91}, "N": {"coordination": 5.9, "bond_A": 2.177, "bader_charge_e": -1.79}}}, "r²SCAN": {"a_A": 4.372}, "PBEsol": {"a_A": 4.358}, "LDA": {"a_A": 4.319}, "gap_eV": {"r²SCAN+rVV10": 1.73, "r²SCAN": 1.75, "PBEsol": 1.29, "LDA": 1.24, "HSE06": 2.51}, "last_filled_and_first_empty_levels'_shifts_from_the_wurtzite_phase_eV": {"HSE06": [0.78, -0.68]}}, "zinc blende": {"search": "PET-MAD relaxed 51 starts, of which 51 kept this phase, and r²SCAN+rVV10 refined 2.", "r²SCAN+rVV10": {"a_A": 4.677, "volume_per_cation_site_A3": 25.58, "by_element": {"Ga": {"coordination": 4.0, "bond_A": 1.972, "bader_charge_e": 1.6}, "Sc": {"coordination": 4.0, "bond_A": 2.081, "bader_charge_e": 1.87}, "N": {"coordination": 3.9, "bond_A": 2.019, "bader_charge_e": -1.74}}}, "r²SCAN": {"a_A": 4.687}, "PBEsol": {"a_A": 4.672}, "LDA": {"a_A": 4.63}, "gap_eV": {"r²SCAN+rVV10": 3.13, "r²SCAN": 3.15, "PBEsol": 2.71, "LDA": 2.72, "HSE06": 3.92}, "last_filled_and_first_empty_levels'_shifts_from_the_wurtzite_phase_eV": {"HSE06": [-0.18, -0.25]}}}, "r²SCAN+rVV10_structure_of_the_wurtzite_phase": {"cell_A": [[10.13, 0.0, 0.0], [0.0, 11.697, 0.0], [0.0, 0.0, 10.26]], "fractional_positions": {"Ga": "0.9992 0.0070 0.0028; 0.1560 0.2473 0.0027; 0.9946 0.1617 0.2528; 0.9992 0.0070 0.5028; 0.1560 0.2473 0.5027; 0.9946 0.1617 0.7528; 0.9958 0.4972 0.0027; 0.9987 0.6693 0.2525; 0.1581 0.9196 0.2532; 0.9958 0.4972 0.5027; 0.9987 0.6693 0.7525; 0.1581 0.9196 0.7532; 0.5031 0.7513 0.0030; 0.5027 0.9173 0.2529; 0.5031 0.7513 0.5030; 0.5027 0.9173 0.7529; 0.8375 0.2474 0.0029; 0.6747 0.1612 0.2525; 0.8375 0.2474 0.5029; 0.6747 0.1612 0.7525; 0.6711 0.5002 0.0032; 0.8405 0.9205 0.2533; 0.6711 0.5002 0.5032; 0.8405 0.9205 0.7533", "Sc": "0.1580 0.4155 0.2469; 0.1580 0.4155 0.7469; 0.1595 0.7535 0.9976; 0.1595 0.7535 0.4976; 0.3302 0.9955 0.9962; 0.5068 0.2475 0.9970; 0.3265 0.1644 0.2462; 0.5056 0.4151 0.2479; 0.3302 0.9955 0.4962; 0.5068 0.2475 0.4970; 0.3265 0.1644 0.7462; 0.5056 0.4151 0.7479; 0.3319 0.5006 0.9977; 0.3337 0.6755 0.2475; 0.3319 0.5006 0.4977; 0.3337 0.6755 0.7475; 0.6741 0.9988 0.9968; 0.8349 0.4125 0.2469; 0.6741 0.9988 0.4968; 0.8349 0.4125 0.7469; 0.8385 0.7504 0.9975; 0.6684 0.6707 0.2474; 0.8385 0.7504 0.4975; 0.6684 0.6707 0.7474", "N": "0.9995 0.0024 0.1932; 0.1497 0.2437 0.1926; 0.9972 0.1671 0.4429; 0.1555 0.4106 0.4536; 0.9995 0.0024 0.6932; 0.1497 0.2437 0.6926; 0.9972 0.1671 0.9429; 0.1555 0.4106 0.9536; 0.9958 0.5120 0.1921; 0.1560 0.7577 0.2036; 0.0000 0.6537 0.4417; 0.1528 0.9242 0.4427; 0.9958 0.5120 0.6921; 0.1560 0.7577 0.7036; 0.0000 0.6537 0.9417; 0.1528 0.9242 0.9427; 0.3310 0.9904 0.2042; 0.5095 0.2404 0.2039; 0.3238 0.1708 0.4541; 0.5092 0.4201 0.4548; 0.3310 0.9904 0.7042; 0.5095 0.2404 0.7039; 0.3238 0.1708 0.9541; 0.5092 0.4201 0.9548; 0.3321 0.5009 0.2047; 0.5031 0.7614 0.1920; 0.3383 0.6743 0.4545; 0.5040 0.9091 0.4425; 0.3321 0.5009 0.7047; 0.5031 0.7614 0.6920; 0.3383 0.6743 0.9545; 0.5040 0.9091 0.9425; 0.6700 0.9975 0.2045; 0.8344 0.2374 0.1922; 0.6809 0.1689 0.4421; 0.8335 0.4135 0.4546; 0.6700 0.9975 0.7045; 0.8344 0.2374 0.6922; 0.6809 0.1689 0.9421; 0.8335 0.4135 0.9546; 0.6710 0.5014 0.1933; 0.8420 0.7586 0.2035; 0.6630 0.6635 0.4544; 0.8477 0.9212 0.4428; 0.6710 0.5014 0.6933; 0.8420 0.7586 0.7035; 0.6629 0.6635 0.9544; 0.8477 0.9212 0.9428"}}, "run_times": ["one phase's search with PET-MAD, and its r²SCAN+rVV10 relaxations in our DFT code, 4 runs (96 atoms): 147 to 224 s each on 8 vCPUs (AMD EPYC).", "one phase's search with PET-MAD, and its r²SCAN+rVV10 relaxations in our DFT code, 2 runs (96 atoms): 131 to 150 s each on 4 vCPUs (AMD EPYC).", "one route's r²SCAN+rVV10 relaxations and elastic bands in our DFT code, with starts and steps from PET-MAD (96 atoms): 1,118 s on 8 vCPUs (Intel Xeon).", "r²SCAN+rVV10 single points in our DFT code, with a search for lower electronic states and Bader charges (96 atoms): 1,948 s on 8 vCPUs (Intel Xeon).", "the phases, bands and saddle relaxed again in r²SCAN, in our DFT code, with steps from PET-MAD (96 atoms): 1,033 s on 8 vCPUs (Intel Xeon).", "r²SCAN single points in our DFT code, with a search for lower electronic states (96 atoms): 1,187 s on 8 vCPUs (Intel Xeon).", "the phases, bands and saddle relaxed again in PBEsol, in our DFT code, with steps from PET-MAD (96 atoms): 413 s on 8 vCPUs (AMD EPYC).", "PBEsol single points in our DFT code, with a search for lower electronic states (96 atoms): 313 s on 8 vCPUs (Intel Xeon).", "the phases, bands and saddle relaxed again in LDA, in our DFT code, with steps from PET-MAD (96 atoms): 471 s on 8 vCPUs (Intel Xeon).", "LDA single points in our DFT code, with a search for lower electronic states (96 atoms): 115 s on 8 vCPUs (Intel Xeon).", "HSE06 single points in our DFT code, with a search for lower electronic states (96 atoms): 1,494 s on 16 vCPUs (Intel Xeon)."]}